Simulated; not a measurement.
{"material": "amorphous Ge₄₅Si₁₂Se₂₅Te₁₈", "family": "infrared chalcogenide glasses", "design": {"base": "Ge", "second": "Se", "second_percent": 25, "third": "Si", "third_percent": 12, "fourth": "Te", "fourth_percent": 18}, "nominal_atomic_percent": {"Ge": 45.0, "Se": 25.0, "Si": 12.0, "Te": 18.0}, "method": "One cell of this glass, which learned potentials quenched from the melt and DFT then relaxed. One cell's values scatter about the glass's. The melts were cooled under a load, which was chosen to bring six trial glasses near their measured densities. So fast a quench leaves more disorder than a real glass has, and the composition may really crystallise or unmix. VASP then calculated the cells in r²SCAN+rVV10 at one k-point, without spin. A cell counts as relaxed if no force is over 0.15 eV/Å. A learned potential proposes how the ions follow a strain or a field, and directions in which it slides are pinned. That can leave one cell's modulus a fifth too high. The moduli are Voigt's averages, an upper bound. Neighbours are counted within 0.4 Å of the sum of their covalent radii but not across four-membered rings, and their means are over the atoms. The mean bond length averages each kind of bond's median. The formation energy is from the elements' crystals and molecules, whose runs had their own cutoff and k-meshes, with no correction. The electrons' responses are plain r²SCAN's. The spectrum is of independent electrons on a finer mesh, with the empty bands raised by HSE06's shift. Tauc's line is fitted where α is 100,000 to 400,000 per cm. The index is at 1550 nm, from that spectrum alone. The index leaves out the defects' absorption, below the Tauc gap or under 0.25 eV in r²SCAN. A nearly gapless cell's index can be a fifth from the others'.", "check_against_measurements": {"summary": "Against measurements on chalcogenide films and glasses, this method's mean error, and its root-mean-square error in a change, were: density 3% low and 4% (32 cases, and 1 with no value); Young's modulus 14% low and 20% (32 cases); index 7% high and 11% (18 cases); dielectric constant κ 4% high and 24% (8 cases, and 2 with no value); Tauc gap 22% low and 29% (27 cases). Over amorphous materials of all sorts, they were 1% high and 2% for 50 bond lengths, and 1% high and 13% for 53 coordination numbers. Between like materials the Tauc gap did no better than predicting no change. There were too few cases to judge dielectric constant κ. No formation energy or thermal conductivity was compared.", "properties": {"density": {"bar": "met", "least_change_taken_as_resolved": "10%"}, "Young's modulus": {"bar": "missed, with an error in a change of 20%, against a bar of 13% and 44% for predicting no change", "least_change_taken_as_resolved": "22%"}, "refractive index": {"bar": "missed, with an error in a change of 11%, against a bar of 3.5% and 22% for predicting no change", "least_change_taken_as_resolved": "13%"}, "mean bond length": {"bar": "missed, with an error in a change of 2.7% among films, against a bar of 2% and 22% for predicting no change", "least_change_taken_as_resolved": "4%"}, "mean coordination number": {"bar": "missed, with an error in a change of 13% (15% among films), against a bar of 10% and 69% for predicting no change", "least_change_taken_as_resolved": "17%"}}, "failed": {"Tauc gap, between like materials": "an error in a change of 29%, against a bar of 9% and 24% for predicting no change"}}, "atoms_in_the_cell": {"Ge": 45, "Se": 25, "Si": 12, "Te": 18}, "density_g_per_cm3": 4.856, "youngs_modulus_gpa": 42.76, "mean_coordination": 3.14, "mean_bond_length_angstrom": 2.526, "formation_energy_ev_per_atom": -0.033, "bulk_modulus_gpa": 28.505, "shear_modulus_gpa": 17.104, "failures": [], "structure_from_the_learned_potential": {"cubic_cell_side_angstrom": 13.964, "positions_angstrom": {"Ge": [[10.056, 12.846, 1.792], [1.923, 3.587, 1.754], [6.114, 4.133, 1.509], [13.723, 3.909, 4.844], [9.827, 2.018, 3.213], [1.622, 13.277, 5.906], [11.743, 9.096, 9.193], [6.401, 3.045, 7.842], [7.786, 9.498, 9.766], [8.74, 5.532, 12.753], [1.368, 7.384, 8.583], [6.736, 8.157, 6.341], [3.172, 0.635, 11.648], [7.121, 12.513, 7.14], [7.039, 6.0, 2.919], [7.835, 6.095, 5.421], [6.619, 3.515, 10.288], [4.268, 2.633, 10.614], [9.956, 4.834, 6.362], [12.698, 9.483, 11.454], [4.928, 7.096, 9.997], [12.807, 1.922, 6.331], [2.898, 7.703, 6.64], [5.802, 4.988, 6.447], [13.675, 7.909, 4.98], [10.604, 6.638, 11.591], [1.175, 3.228, 13.263], [0.937, 12.449, 12.366], [7.797, 10.089, 7.394], [9.851, 11.361, 4.279], [5.459, 9.299, 4.652], [4.197, 3.13, 2.741], [13.356, 10.217, 1.731], [6.087, 13.691, 1.046], [6.567, 5.702, 11.443], [9.644, 7.935, 9.781], [11.497, 6.367, 1.661], [4.43, 11.644, 10.255], [6.305, 13.299, 9.627], [11.624, 11.143, 7.653], [2.11, 12.848, 10.123], [5.513, 9.367, 10.745], [3.014, 6.419, 4.438], [8.482, 10.373, 13.464], [4.073, 4.282, 4.889]], "Se": [[8.303, 12.943, 0.099], [1.727, 6.848, 12.292], [4.162, 0.871, 3.524], [12.278, 6.356, 6.502], [11.357, 13.256, 11.079], [11.203, 2.496, 8.082], [9.325, 13.283, 8.021], [11.578, 8.156, 13.147], [8.473, 9.936, 2.723], [1.809, 9.56, 9.544], [7.938, 2.568, 1.074], [8.026, 2.349, 6.096], [13.655, 10.097, 6.4], [12.837, 4.077, 13.962], [7.6, 12.763, 4.632], [2.412, 3.064, 6.15], [9.954, 9.74, 6.377], [13.186, 12.298, 3.128], [2.015, 10.16, 3.672], [0.559, 1.998, 3.202], [2.5, 4.053, 9.71], [11.469, 11.284, 0.349], [11.434, 1.03, 1.449], [11.147, 0.535, 5.066], [5.086, 11.639, 1.946]], "Si": [[11.357, 2.412, 13.541], [9.121, 3.186, 13.14], [3.318, 9.802, 5.542], [2.685, 6.251, 10.285], [2.257, 1.306, 4.671], [0.504, 11.496, 4.756], [6.606, 10.997, 3.456], [12.912, 7.084, 8.604], [5.037, 6.986, 7.572], [9.827, 1.155, 6.868], [1.092, 8.973, 11.653], [12.581, 11.77, 12.323]], "Te": [[4.536, 1.162, 8.338], [4.8, 7.596, 2.719], [12.592, 1.511, 11.55], [11.652, 8.605, 3.326], [1.788, 0.55, 13.945], [4.817, 4.872, 13.347], [0.201, 0.193, 7.858], [8.608, 5.849, 8.636], [8.47, 1.89, 11.093], [8.732, 11.504, 10.99], [1.113, 5.976, 2.654], [5.289, 13.236, 12.333], [8.768, 6.935, 1.041], [3.709, 11.969, 6.792], [6.022, 9.18, 13.247], [11.161, 4.343, 3.626], [2.12, 10.398, 13.468], [12.491, 5.298, 10.336]]}}, "structure_relaxed_by_dft": {"cubic_cell_side_angstrom": 13.914, "positions_angstrom": {"Ge": [[10.12, 13.034, 1.764], [1.966, 3.551, 1.732], [6.12, 4.087, 1.539], [13.713, 4.004, 4.829], [9.993, 1.768, 3.243], [1.575, 13.248, 5.974], [11.66, 9.057, 9.137], [6.593, 2.676, 7.799], [7.737, 9.446, 9.708], [8.674, 5.456, 12.735], [1.334, 7.339, 8.577], [6.715, 8.112, 6.343], [3.049, 0.721, 11.767], [7.015, 12.594, 7.124], [6.987, 5.964, 2.959], [7.79, 6.041, 5.439], [6.595, 3.568, 10.172], [4.241, 2.708, 10.774], [9.906, 4.671, 6.146], [12.598, 9.454, 11.418], [4.886, 7.051, 10.026], [12.92, 1.979, 6.317], [2.898, 7.601, 6.654], [5.883, 4.82, 6.612], [13.617, 7.887, 4.943], [10.504, 6.607, 11.537], [1.112, 3.119, 13.17], [0.845, 12.475, 12.29], [7.718, 10.135, 7.362], [9.826, 11.381, 4.237], [5.444, 9.276, 4.655], [4.203, 3.129, 2.809], [13.286, 10.061, 1.674], [6.111, 13.694, 0.978], [6.48, 5.633, 11.485], [9.55, 7.832, 9.677], [11.462, 6.34, 1.641], [4.352, 11.614, 10.033], [6.245, 13.333, 9.683], [11.551, 11.194, 7.688], [2.061, 12.916, 10.088], [5.448, 9.366, 10.656], [3.01, 6.336, 4.426], [8.477, 10.343, 13.435], [4.158, 4.264, 4.963]], "Se": [[8.327, 12.984, 0.05], [1.695, 6.83, 12.33], [4.129, 0.84, 3.515], [12.218, 6.331, 6.429], [11.267, 13.25, 10.999], [11.128, 2.571, 7.901], [9.249, 13.425, 7.909], [11.401, 8.161, 13.11], [8.409, 9.931, 2.736], [1.702, 9.551, 9.537], [7.995, 2.548, 1.267], [8.375, 2.388, 5.366], [13.535, 10.071, 6.369], [12.778, 4.143, 13.846], [7.567, 12.78, 4.591], [2.495, 3.024, 6.227], [9.881, 9.813, 6.345], [13.244, 12.206, 2.993], [2.081, 10.199, 3.72], [0.577, 2.04, 3.25], [2.416, 4.024, 9.739], [11.383, 11.221, 0.366], [11.795, 0.911, 1.134], [11.438, 0.412, 5.009], [5.062, 11.632, 1.93]], "Si": [[11.37, 2.415, 13.396], [9.064, 3.105, 13.167], [3.304, 9.731, 5.6], [2.629, 6.208, 10.297], [2.256, 1.318, 4.715], [0.483, 11.467, 4.758], [6.555, 11.015, 3.46], [12.844, 7.046, 8.528], [5.051, 6.887, 7.594], [9.9, 1.183, 6.573], [1.034, 8.944, 11.668], [12.454, 11.756, 12.273]], "Te": [[4.406, 1.139, 8.535], [4.783, 7.579, 2.711], [12.512, 1.615, 11.283], [11.514, 8.543, 3.356], [1.532, 0.462, 0.145], [4.741, 4.841, 13.38], [0.259, 0.269, 8.009], [8.549, 5.652, 8.632], [8.28, 1.821, 11.174], [8.723, 11.438, 10.947], [1.195, 5.987, 2.524], [5.107, 13.079, 12.324], [8.703, 6.899, 1.067], [3.691, 11.913, 6.846], [5.997, 9.155, 13.156], [11.213, 4.237, 3.558], [2.076, 10.429, 13.422], [12.458, 5.304, 10.324]]}}, "run_times": ["melt and quench on a learned NEP in LAMMPS, and an anneal on PET-MAD-S 1.6, 6 runs (100 atoms): 775 to 858 s each on 4 vCPUs (Intel Xeon).", "r²SCAN+rVV10 relaxation in VASP, 6 runs (100 atoms): 624 to 1,291 s each on 16 vCPUs (AMD EPYC, Intel Xeon).", "r²SCAN response to a field in VASP, 4 runs (100 atoms): 1,517 to 2,953 s each on 16 vCPUs (AMD EPYC, Intel Xeon).", "r²SCAN+rVV10 force constants in VASP, 4 runs (100 atoms): 458 to 682 s each on 16 vCPUs (AMD EPYC, Intel Xeon).", "r²SCAN+rVV10 elastic constants in VASP, 6 runs (100 atoms): 732 to 1,248 s each on 16 vCPUs (AMD EPYC, Intel Xeon).", "HSE06 levels in VASP, 4 runs (100 atoms): 120 to 216 s each on 16 vCPUs (AMD EPYC, Intel Xeon).", "r²SCAN optical spectrum in VASP, 4 runs (100 atoms): 433 to 764 s each on 16 vCPUs (AMD EPYC)."]}